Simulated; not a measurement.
{"formula": "Y2ScGa", "space_group": "P4/mmm", "property": "magnetic ordering temperature, exchange couplings and magnons", "method": {"name": "r²SCAN linear response, with a classical Monte Carlo", "program": "The DFT code and UppASD 6.0.2"}, "notes": ["The spins are turned slightly, with all the electrons free to relax, and the energy is mapped on E = −Σ J e·e over pairs of unit vectors, so a positive J favours parallel spins.", "The Curie–Weiss temperature is much rougher than an ordering temperature, and can have the wrong sign where couplings compete.", "A coupling's neighbours are the number of such pairs that an atom of its first site has, on average.", "The remaining notes are on the crystal's structure and ground state.", "r²SCAN can give a metal moments that are too large, or that the real one lacks, and can choose the wrong order."], "caution": "Some of these results are doubtful; see the notes after them.", "values": {"neel_temperature_K": 432, "mean_field_temperature_K": 727, "curie_weiss_temperature_K": 523, "model_keeps_the_order": true, "magnon_bandwidth_meV": 428, "fastest_magnon_speed_km_per_s": 28, "slowest_magnon_speed_km_per_s": 20, "mean_spins_with_what_they_induce_μB": {"Sc": 2.11}, "chief_couplings": [{"pair": "Sc–Sc", "distance_Å": 3.55, "neighbours": 4, "spins": "parallel", "J_meV": 52.3}, {"pair": "Sc–Sc", "distance_Å": 5.02, "neighbours": 4, "spins": "parallel", "J_meV": -9.3}, {"pair": "Sc–Sc", "distance_Å": 7.1, "neighbours": 4, "spins": "parallel", "J_meV": -1.7}, {"pair": "Sc–Sc", "distance_Å": 8.36, "neighbours": 2, "spins": "opposed", "J_meV": -4.9}, {"pair": "Sc–Sc", "distance_Å": 9.08, "neighbours": 8, "spins": "opposed", "J_meV": -1.7}]}, "structure": {"cell": {"a": 3.551, "c": 8.355}, "sites": [["Y", "2g", 0, 0, 0.2843], ["Sc", "1c", 0.5, 0.5, 0], ["Ga", "1d", 0.5, 0.5, 0.5]], "relaxed_in": "r²SCAN", "starting_structure": "a calculated one from the Alexandria database"}, "ground_state": {"method": "r²SCAN", "program": "dft", "energy_above_hull_meV_per_atom": 122, "magnetic_order": "antiferromagnetic"}, "notes_on_the_results": {"notes": ["In this calculation it is a metal. The moment on Y (0.55 μB) counts as induced, and not as a spin. Induced moments are by Hirshfeld's partitioning.", "All of one atom's couplings add up to: Sc +188 meV. In such a sum each counts as positive where it favours this order. The model fades them out between 12 and 24 Å, and each sum is of the faded ones, though the chief couplings are given whole. In the model, parallel spins lie 26 meV per spin above this order, with the structure held.", "In the model this order is stable against every small turn, so no spiral, canting or other order lies lower.", "The magnons are from linear spin-wave theory without anisotropy. The higher magnons would be broadened by the electrons' spin flips.", "The response is on a k-mesh of 400 points, with a smearing of 0.1 eV.", "A metal's distant couplings converge slowly. In our test on 142 metals of up to 16 atoms, by the force theorem, a k-mesh 1.5 times as fine, with the couplings faded out by 36 Å, changed the mean-field temperature by a median 1%. It changed those stiffnesses and magnon speeds that we would give as values by a median 3%, and one in ten by over 14%, and it reversed the order's stability against small turns in 9 of the metals."]}, "run_times": {"this_property": ["r²SCAN single point (8 atoms, 64 k-points, spin-polarised, light settings): 18 s on 4 vCPUs (Intel Xeon).", "r²SCAN single point with exchange couplings (8 atoms, 400 k-points, spin-polarised): 15 min on 8 vCPUs (Intel Xeon).", "UppASD, classical Heisenberg Monte Carlo temperature scan with the model's ground state and spin waves (2 spins and 540 couplings per cell, supercells of some thousands of spins): 5.3 min on 2 vCPUs (AMD EPYC).", "Together these used 2.2 vCPU-hours."]}}